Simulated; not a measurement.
{"material": "TiAl(101) on V-ended V₂AlC(0001) (211 MAX structure)", "family": "metal films on conducting carbides and nitrides", "design": {"metal": "TiAl(101)", "substrate": "V2AlC(0001):V"}, "interface": "TiAl(101) on V-ended V₂AlC(0001) (211 MAX structure)", "metal_structure": "L1₀", "model": "A clean film on a clean face, at 0 K. It is strained to a common cell with at least six of its atoms to a layer, and never to a smaller one or a multiple of that, even where the two lattices match, so it usually meets the face at many different sites. The work of adhesion is the work to part them, or twice the metal's surface energy if that is less. The contact angle follows from it by the Young–Dupré equation.", "method": "r²SCAN+rVV10 with PAW at 450 eV, in the DFT code. The learned potential PET-MAD searched for the face's reconstruction and the film's placing, and DFT relaxed the lowest that it found, with the ceramic's lower half held and the film's outer layers rigid. There is no dipole correction. Each material's crystal and surface energy, and an insulator's band edges, were calculated once beforehand, and aren't among this design's timed runs.", "check_against_measurements": {"summary": "The work of adhesion was compared with published wetting, mostly read at second hand (Samsonov 1980, Xiao 1996, Nicholas 1998, Frage 2002, and others). Nearly all is of liquid drops, whose works were divided by 0.78, the median ratio of the liquids' measured tensions to the calculated surface energies. Only six pairs on these crystals were scored, too few for a verdict. Changes between Ag, Cu, Co and Ni on TiN were 0.89 J/m² off, against 1.68 for predicting none. The one change of substrate was 2.7 J/m² off, against a single doubtful angle for Co on ZrN, so the least change is supported only for a change of metal. On TiN and TiC, Ag, Cu, Co and Sn came out 0.5 to 1.2 J/m² too high. Pairs that reacted in the laboratory or were disputed were left out, though some are allowed here, such as Co on TiC. The angle was not scored, and the height is unchecked. Those six are all on the rock salt structure. Two that were found later, Cu on Mo₂C and Ag on Ti₂SnC, were missed by 0.1 and 0.2 J/m². The second was calculated to wet fully, so its value is just twice silver's surface energy. The other structures are unchecked, as are films of Sb, Bi and compounds.", "properties": {"work of adhesion": {"bar": "missed, with an error in a change of 1.30 J/m² where at most 0.45 was allowed, on 4 independent changes where 8 were needed", "least_change_taken_as_resolved": "1.5 J/m²"}}}, "warnings": ["This face's ending names its highest atoms, or an ionic crystal's highest cation, which needn't make up its whole outer plane.", "The film is perfectly ordered, and none of its elements is let gather at a face. Its contact angle is only formal."], "work_of_adhesion_J_per_m2": 4.09, "work_to_part_J_per_m2": 4.48, "work_to_part_before_sides_relax_J_per_m2": 4.71, "work_to_part_by_PET_MAD_J_per_m2": 4.27, "given_back_as_sides_relax_J_per_m2": {"film": 0.1, "ceramic": 0.12}, "contact_angle_degrees": 0, "metal_surface_energy_J_per_m2": 2.05, "ceramic_surface_energy_mean_of_both_faces_J_per_m2": 2.72, "first_layer_above_highest_ceramic_atom_angstrom": 2.22, "first_layer_to_nearest_ceramic_atom": {"Al–Al": {"least_angstrom": 6.72, "mean_angstrom": 6.79, "film_atoms": 7, "film_atoms_near_the_least": 7, "near_means_within_angstrom": 0.35}, "Al–V": {"least_angstrom": 2.51, "mean_angstrom": 2.59, "film_atoms": 7, "film_atoms_near_the_least": 7, "near_means_within_angstrom": 0.35}, "Al–C": {"least_angstrom": 3.4, "mean_angstrom": 3.55, "film_atoms": 7, "film_atoms_near_the_least": 7, "near_means_within_angstrom": 0.35}, "Ti–Al": {"least_angstrom": 6.73, "mean_angstrom": 6.8, "film_atoms": 7, "film_atoms_near_the_least": 7, "near_means_within_angstrom": 0.35}, "Ti–V": {"least_angstrom": 2.43, "mean_angstrom": 2.58, "film_atoms": 7, "film_atoms_near_the_least": 7, "near_means_within_angstrom": 0.35}, "Ti–C": {"least_angstrom": 3.45, "mean_angstrom": 3.57, "film_atoms": 7, "film_atoms_near_the_least": 7, "near_means_within_angstrom": 0.35}}, "in_the_top_angstrom_of_a_cell_of_the_bare_face": "1 V", "area_angstrom2": 100.6, "film_principal_strains": [0.0263, 0.0112], "angle_as_laid_between_film_shortest_in_plane_bond_and_face_shortest_repeat_degrees": 21.8, "k_mesh": [3, 2, 1], "crystals": ["V₂AlC is indexed in P63/mmc, with a = 2.880 Å, c = 13.098 Å, as DFT relaxed it. It started from the Materials Project's entry mp-1025497, which PET-MAD relaxed first.", "TiAl is indexed in P4/mmm, with a = 2.806 Å, c = 4.057 Å, as DFT relaxed it. It started from the Materials Project's entry mp-1953, which PET-MAD relaxed first."], "structure_relaxed_by_PET_MAD": {"cell_angstrom": [[-1.44, 7.482, 0.0], [-12.96, -2.494, 0.0], [0.0, 0.0, 31.244]], "elements": ["Al", "Al", "Al", "Al", "Al", "Al", "Al", "Al", "Al", "Al", "Al", "Al", "Al", "Al", "V", "V", "V", "V", "V", "V", "V", "V", "V", "V", "V", "V", "V", "V", "C", "C", "C", "C", "C", "C", "C", "C", "C", "C", "C", "C", "C", "C", "V", "V", "V", "V", "V", "V", "V", "V", "V", "V", "V", "V", "V", "V", "Al", "Al", "Al", "Al", "Al", "Al", "Al", "Al", "Al", "Al", "Al", "Al", "Al", "Al", "V", "V", "V", "V", "V", "V", "V", "V", "V", "V", "V", "V", "V", "V", "C", "C", "C", "C", "C", "C", "C", "C", "C", "C", "C", "C", "C", "C", "V", "V", "V", "V", "V", "V", "V", "V", "V", "V", "V", "V", "V", "V", "Ti", "Ti", "Ti", "Ti", "Ti", "Ti", "Ti", "Al", "Al", "Al", "Al", "Al", "Al", "Al", "Ti", "Ti", "Ti", "Ti", "Ti", "Ti", "Ti", "Al", "Al", "Al", "Al", "Al", "Al", "Al", "Ti", "Ti", "Ti", "Ti", "Ti", "Ti", "Ti", "Al", "Al", "Al", "Al", "Al", "Al", "Al", "Ti", "Ti", "Ti", "Ti", "Ti", "Ti", "Ti", "Al", "Al", "Al", "Al", "Al", "Al", "Al"], "positions_angstrom": [[-11.519, 1.662, 5.5], [-12.959, 4.156, 5.5], [-8.639, 1.662, 5.5], [-10.079, 4.156, 5.5], [-10.079, -0.832, 5.5], [-5.759, 1.662, 5.5], [-7.199, 4.156, 5.5], [-7.199, -0.832, 5.5], [-2.879, 1.662, 5.5], [-4.319, 4.156, 5.5], [-5.759, 6.65, 5.5], [-12.959, -0.832, 5.5], [-1.439, 4.156, 5.5], [-2.879, 6.65, 5.5], [-10.08, 0.832, 7.651], [-11.52, 3.326, 7.651], [-7.2, 0.832, 7.651], [-8.64, 3.326, 7.651], [-8.64, -1.663, 7.651], [-4.32, 0.832, 7.651], [-5.76, 3.326, 7.651], [-7.2, 5.82, 7.651], [-1.44, 0.832, 7.651], [-2.88, 3.326, 7.651], [-4.32, 5.82, 7.651], [-11.52, -1.663, 7.651], [-12.96, 0.832, 7.651], [-1.44, 5.82, 7.651], [-11.52, -0.0, 8.779], [-12.96, 2.494, 8.779], [-8.64, -0.0, 8.779], [-10.08, 2.494, 8.779], [-11.52, 4.988, 8.779], [-5.76, -0.0, 8.779], [-7.2, 2.494, 8.779], [-8.64, 4.988, 8.779], [-2.88, -0.0, 8.779], [-4.32, 2.494, 8.779], [-5.76, 4.988, 8.779], [-0.0, -0.0, 8.779], [-1.44, 2.494, 8.779], [-2.88, 4.988, 8.779], [-11.52, 1.663, 9.905], [-12.96, 4.157, 9.905], [-8.64, 1.663, 9.905], [-10.08, 4.157, 9.905], [-10.08, -0.831, 9.905], [-5.76, 1.663, 9.905], [-7.2, 4.157, 9.905], [-7.2, -0.831, 9.905], [-2.88, 1.663, 9.905], [-4.32, 4.157, 9.905], [-4.32, -0.831, 9.905], [-12.96, -0.831, 9.905], [-1.44, 4.157, 9.905], [-2.88, 6.651, 9.905], [-10.08, 0.837, 12.076], [-11.521, 3.324, 12.073], [-7.205, 0.834, 12.083], [-8.642, 3.319, 12.076], [-10.08, 5.811, 12.069], [-4.331, 0.832, 12.072], [-5.759, 3.322, 12.078], [-7.205, 5.809, 12.072], [-1.447, 0.827, 12.072], [-2.882, 3.326, 12.074], [-4.323, 5.813, 12.073], [-11.524, -1.662, 12.067], [-12.962, 0.833, 12.072], [-1.442, 5.814, 12.072], [-11.52, 1.666, 14.261], [-12.96, 4.161, 14.241], [-8.65, 1.668, 14.277], [-10.079, 4.132, 14.259], [-10.075, -0.834, 14.232], [-5.766, 1.673, 14.269], [-7.209, 4.13, 14.265], [-7.196, -0.841, 14.242], [-2.899, 1.665, 14.244], [-4.31, 4.142, 14.269], [-5.773, 6.644, 14.243], [-12.967, -0.83, 14.237], [-1.44, 4.15, 14.261], [-2.876, 6.626, 14.24], [-11.512, 0.006, 15.343], [-12.969, 2.478, 15.373], [-8.635, -0.009, 15.376], [-10.121, 2.495, 15.423], [-11.52, 4.999, 15.38], [-5.786, -0.018, 15.374], [-7.194, 2.493, 15.43], [-8.617, 4.944, 15.39], [-2.917, -0.002, 15.355], [-4.309, 2.511, 15.426], [-5.756, 4.992, 15.352], [-1.44, 7.487, 15.363], [-1.447, 2.468, 15.37], [-2.874, 4.977, 15.412], [-10.071, 0.81, 16.514], [-11.604, 3.354, 16.508], [-7.204, 0.825, 16.534], [-8.666, 3.261, 16.579], [-10.038, 5.802, 16.421], [-4.397, 0.845, 16.477], [-5.759, 3.383, 16.538], [-7.18, 5.786, 16.514], [-1.483, 0.763, 16.453], [-2.81, 3.309, 16.538], [-4.314, 5.843, 16.505], [-11.516, -1.619, 16.482], [-12.967, 0.787, 16.534], [-1.42, 5.836, 16.524], [-2.87, 6.337, 18.78], [-5.02, 8.089, 18.839], [-7.428, 9.769, 18.884], [-10.567, 5.934, 18.847], [-9.565, 11.733, 18.895], [-12.796, 7.69, 18.84], [-15.079, 9.493, 18.837], [-4.884, 10.98, 18.982], [-7.01, 12.689, 18.769], [-7.839, 7.024, 18.784], [-12.172, 10.491, 18.898], [-10.085, 8.8, 18.779], [-13.135, 4.712, 18.767], [-2.464, 9.241, 18.772], [-6.448, 11.132, 21.172], [-7.22, 5.455, 21.133], [-9.482, 7.204, 21.12], [-13.987, 10.757, 21.122], [-11.74, 8.96, 21.153], [-1.849, 7.574, 21.107], [-4.137, 9.348, 21.139], [-3.748, 12.211, 21.145], [-4.534, 6.489, 21.124], [-6.805, 8.271, 21.127], [-11.331, 11.838, 21.14], [-9.098, 10.064, 21.137], [-12.156, 6.12, 21.135], [-14.432, 7.918, 21.133], [-5.396, 12.405, 23.436], [-6.219, 6.705, 23.436], [-8.482, 8.486, 23.436], [-11.568, 4.567, 23.436], [-10.745, 10.268, 23.436], [-13.831, 6.348, 23.436], [-3.134, 10.624, 23.436], [-2.722, 13.474, 23.436], [-3.545, 7.773, 23.436], [-5.808, 9.555, 23.436], [-8.894, 5.636, 23.436], [-8.071, 11.336, 23.436], [-11.156, 7.417, 23.436], [-13.419, 9.199, 23.436], [-2.958, 6.191, 25.744], [-5.221, 7.973, 25.744], [-7.484, 9.754, 25.744], [-10.569, 5.835, 25.744], [-9.746, 11.536, 25.744], [-12.832, 7.617, 25.744], [-15.095, 9.398, 25.744], [-4.809, 10.823, 25.744], [-7.072, 12.605, 25.744], [-7.895, 6.904, 25.744], [-12.421, 10.467, 25.744], [-10.158, 8.686, 25.744], [-13.244, 4.766, 25.744], [-2.546, 9.042, 25.744]]}, "structure_relaxed_by_DFT": {"cell_angstrom": [[-1.44, 7.482, 0.0], [-12.96, -2.494, 0.0], [0.0, 0.0, 31.244]], "elements": ["Al", "Al", "Al", "Al", "Al", "Al", "Al", "Al", "Al", "Al", "Al", "Al", "Al", "Al", "V", "V", "V", "V", "V", "V", "V", "V", "V", "V", "V", "V", "V", "V", "C", "C", "C", "C", "C", "C", "C", "C", "C", "C", "C", "C", "C", "C", "V", "V", "V", "V", "V", "V", "V", "V", "V", "V", "V", "V", "V", "V", "Al", "Al", "Al", "Al", "Al", "Al", "Al", "Al", "Al", "Al", "Al", "Al", "Al", "Al", "V", "V", "V", "V", "V", "V", "V", "V", "V", "V", "V", "V", "V", "V", "C", "C", "C", "C", "C", "C", "C", "C", "C", "C", "C", "C", "C", "C", "V", "V", "V", "V", "V", "V", "V", "V", "V", "V", "V", "V", "V", "V", "Ti", "Ti", "Ti", "Ti", "Ti", "Ti", "Ti", "Al", "Al", "Al", "Al", "Al", "Al", "Al", "Ti", "Ti", "Ti", "Ti", "Ti", "Ti", "Ti", "Al", "Al", "Al", "Al", "Al", "Al", "Al", "Ti", "Ti", "Ti", "Ti", "Ti", "Ti", "Ti", "Al", "Al", "Al", "Al", "Al", "Al", "Al", "Ti", "Ti", "Ti", "Ti", "Ti", "Ti", "Ti", "Al", "Al", "Al", "Al", "Al", "Al", "Al"], "positions_angstrom": [[-11.519, 1.662, 5.5], [-12.959, 4.156, 5.5], [-8.639, 1.662, 5.5], [-10.079, 4.156, 5.5], [-10.079, -0.832, 5.5], [-5.759, 1.662, 5.5], [-7.199, 4.156, 5.5], [-7.199, -0.832, 5.5], [-2.879, 1.662, 5.5], [-4.319, 4.156, 5.5], [-5.759, 6.65, 5.5], [-12.959, -0.832, 5.5], [-1.439, 4.156, 5.5], [-2.879, 6.65, 5.5], [-10.08, 0.832, 7.651], [-11.52, 3.326, 7.651], [-7.2, 0.832, 7.651], [-8.64, 3.326, 7.651], [-8.64, -1.663, 7.651], [-4.32, 0.832, 7.651], [-5.76, 3.326, 7.651], [-7.2, 5.82, 7.651], [-1.44, 0.832, 7.651], [-2.88, 3.326, 7.651], [-4.32, 5.82, 7.651], [-11.52, -1.663, 7.651], [-12.96, 0.832, 7.651], [-1.44, 5.82, 7.651], [-11.52, -0.0, 8.779], [-12.96, 2.494, 8.779], [-8.64, -0.0, 8.779], [-10.08, 2.494, 8.779], [-11.52, 4.988, 8.779], [-5.76, -0.0, 8.779], [-7.2, 2.494, 8.779], [-8.64, 4.988, 8.779], [-2.88, -0.0, 8.779], [-4.32, 2.494, 8.779], [-5.76, 4.988, 8.779], [-0.0, -0.0, 8.779], [-1.44, 2.494, 8.779], [-2.88, 4.988, 8.779], [-11.52, 1.663, 9.905], [-12.96, 4.157, 9.905], [-8.64, 1.663, 9.905], [-10.08, 4.157, 9.905], [-10.08, -0.831, 9.905], [-5.76, 1.663, 9.905], [-7.2, 4.157, 9.905], [-7.2, -0.831, 9.905], [-2.88, 1.663, 9.905], [-4.32, 4.157, 9.905], [-4.32, -0.831, 9.905], [-12.96, -0.831, 9.905], [-1.44, 4.157, 9.905], [-2.88, 6.651, 9.905], [-10.078, 0.842, 12.054], [-11.517, 3.327, 12.056], [-7.203, 0.839, 12.064], [-8.64, 3.324, 12.057], [-10.079, 5.813, 12.052], [-4.33, 0.837, 12.051], [-5.755, 3.326, 12.059], [-7.2, 5.812, 12.053], [-1.445, 0.831, 12.053], [-2.88, 3.33, 12.055], [-4.322, 5.818, 12.056], [-11.521, -1.661, 12.048], [-12.959, 0.838, 12.052], [-1.44, 5.819, 12.054], [-11.52, 1.674, 14.221], [-12.962, 4.163, 14.202], [-8.65, 1.679, 14.23], [-10.077, 4.141, 14.22], [-10.075, -0.83, 14.182], [-5.761, 1.675, 14.227], [-7.199, 4.139, 14.219], [-7.195, -0.838, 14.198], [-2.897, 1.665, 14.2], [-4.307, 4.16, 14.226], [-5.768, 6.66, 14.202], [-12.965, -0.83, 14.194], [-1.437, 4.162, 14.221], [-2.872, 6.638, 14.207], [-11.512, 0.013, 15.297], [-12.969, 2.482, 15.339], [-8.626, -0.003, 15.316], [-10.119, 2.502, 15.384], [-11.516, 5.01, 15.322], [-5.782, -0.01, 15.331], [-7.193, 2.498, 15.379], [-8.612, 4.953, 15.34], [-2.919, 0.005, 15.315], [-4.309, 2.526, 15.368], [-5.752, 5.006, 15.309], [-1.433, 7.495, 15.336], [-1.436, 2.465, 15.316], [-2.872, 4.988, 15.379], [-10.063, 0.8, 16.452], [-11.608, 3.378, 16.46], [-7.205, 0.834, 16.473], [-8.662, 3.27, 16.527], [-10.028, 5.815, 16.4], [-4.396, 0.87, 16.456], [-5.76, 3.391, 16.488], [-7.18, 5.797, 16.446], [-1.488, 0.767, 16.412], [-2.799, 3.298, 16.461], [-4.323, 5.857, 16.46], [-11.497, -1.606, 16.426], [-12.967, 0.788, 16.477], [-1.417, 5.84, 16.487], [-2.837, 6.382, 18.705], [-4.988, 8.099, 18.746], [-7.422, 9.746, 18.786], [-10.564, 5.965, 18.765], [-9.566, 11.747, 18.811], [-12.78, 7.725, 18.738], [-15.074, 9.517, 18.756], [-4.886, 11.014, 18.877], [-7.005, 12.683, 18.702], [-7.828, 7.023, 18.707], [-12.171, 10.511, 18.82], [-10.084, 8.825, 18.685], [-13.124, 4.729, 18.691], [-2.45, 9.277, 18.692], [-6.449, 11.126, 21.099], [-7.219, 5.456, 21.069], [-9.467, 7.218, 21.039], [-13.98, 10.763, 21.054], [-11.728, 8.961, 21.083], [-1.85, 7.587, 21.037], [-4.136, 9.37, 21.052], [-3.75, 12.221, 21.055], [-4.534, 6.49, 21.046], [-6.792, 8.267, 21.041], [-11.324, 11.846, 21.054], [-9.088, 10.066, 21.048], [-12.15, 6.126, 21.047], [-14.424, 7.93, 21.042], [-5.404, 12.391, 23.337], [-6.227, 6.69, 23.337], [-8.49, 8.471, 23.337], [-11.576, 4.552, 23.337], [-10.753, 10.253, 23.337], [-13.838, 6.334, 23.337], [-3.142, 10.609, 23.337], [-2.73, 13.46, 23.337], [-3.553, 7.759, 23.337], [-5.816, 9.54, 23.337], [-8.902, 5.621, 23.337], [-8.079, 11.322, 23.337], [-11.164, 7.402, 23.337], [-13.427, 9.184, 23.337], [-2.966, 6.177, 25.645], [-5.229, 7.958, 25.645], [-7.492, 9.74, 25.645], [-10.577, 5.82, 25.645], [-9.754, 11.521, 25.645], [-12.84, 7.602, 25.645], [-15.103, 9.383, 25.645], [-4.817, 10.808, 25.645], [-7.08, 12.59, 25.645], [-7.903, 6.889, 25.645], [-12.428, 10.452, 25.645], [-10.166, 8.671, 25.645], [-13.251, 4.751, 25.645], [-2.554, 9.027, 25.645]]}, "work_of_adhesion_is_capped": "The calculated work to part is larger than the metal's own work of cohesion, so the work of adhesion is the latter. The work to part is the interface's, and a margin of under about 0.1 J/m² doesn't settle which would break first.", "run_times": ["search of a film's placings with PET-MAD (168 atoms): 80 s on 16 vCPUs (AMD EPYC).", "r²SCAN+rVV10 relaxation of a slab, 5 runs (56 to 168 atoms): 44 to 269 s each on 16 vCPUs (AMD EPYC, Intel Xeon)."]}